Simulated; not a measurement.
{"formula": "CaLa2Ir9", "space_group": "R-3m", "property": "orbital make-up of the electronic states", "method": {"name": "r²SCAN, with Löwdin's projections of the states", "program": "our DFT code", "known_error": "In our tests on 61 crystals, our DFT code and VASP agreed within 0.05 eV on a centre and 1 point on a share nine times in ten, but another choice of orbitals often changes a share by 10 to 60% of itself, and typically moves a centre by 0.1 eV, or by 0.3 for an early metal's d and 0.7 for a metal's p."}, "notes": ["Our DFT code projects the states on free atoms' orbitals, made orthogonal by Löwdin's method, and our own script averages over energy, so counts and shares are approximate.", "A shell's centre is the mean energy of the middle 80% of its filled states, over all its element's atoms, and its marks are the means around their 10% and 90% points. Its count includes its share of the bonds, so a formally empty shell has one too.", "Energies are from the Fermi level, and states are counted down to −12 eV, or −17 for La 5d. A shell may have gaps between its marks, so its centre is a mean and needn't be a level. Weight in a distant band can pull a mark far out, and the centre too.", "Densities of states are of both spins, and are converged to about 5%, except beside narrow peaks and in dips. Those at the Fermi level are averaged over about 0.1 eV, so beside a steep edge they take in its tail.", "The rest of the states lies in shells that aren't named, such as most elements' outer s, or in no orbital, as between the atoms. Most metals' empty p shells aren't projected on, so their neighbours' counts and shares take in part of that weight.", "The empty d shell of Ca is projected on for the shares, and not for the counts.", "The d shells of Ca and La are wide enough to take in part of the neighbours' states, so their weight in the filled states and at the Fermi level can be too high.", "The f shell of La is empty in the free atom, so its count is mixed in from other states, and its weight in the filled states and at the Fermi level depends much on the projection.", "These states are calculated without spin–orbit coupling, which would split Ir 5d."], "structure": {"cell": {"a": 5.355, "c": 26.535}, "sites": [["Ca", "3a", 0, 0, 0], ["La", "6c", 0, 0, 0.1381], ["Ir", "3b", 0, 0, 0.5], ["Ir", "6c", 0, 0, 0.3311], ["Ir", "18h", 0.1639, 0.8361, 0.4127]], "relaxed_in": "r²SCAN", "starting_structure": "a calculated one from the Alexandria database"}, "values": {"filled_shells": {"La 5d": {"electrons_per_atom": 2.3, "centre_eV": -2.82, "lower_mark_eV": -5.8, "upper_mark_eV": -0.8}, "La 4f": {"electrons_per_atom": 0.2, "centre_eV": -1.81, "lower_mark_eV": -4.3, "upper_mark_eV": -0.4}, "Ir 5d": {"electrons_per_atom": 7.9, "centre_eV": -2.97, "lower_mark_eV": -5.5, "upper_mark_eV": -0.7}}, "states_at_the_fermi_level_per_eV_per_atom": 0.75, "mean_states_per_eV_per_atom_in_ranges_from_the_fermi_level": {"−1.5 to 0 eV": 1.2, "−0.3 to 0 eV": 0.91, "0 to 0.3 eV": 0.77, "0 to 1.5 eV": 0.64}, "shares_at_the_fermi_level_percent": {"Ir 5d": 82, "La 5d": 5, "Ca 3d": 2, "La 4f": 1, "the rest": 9}, "states_at_the_fermi_level_per_eV_per_atom_of_its_element": {"Ca 3d": 0.22, "La 5d": 0.21, "La 4f": 0.048, "Ir 5d": 0.83}}, "ground_state": {"method": "r²SCAN", "program": "our DFT code", "energy_above_hull_meV_per_atom": 45, "magnetic_order": "none"}, "notes_on_the_results": {"notes": ["Within 1.5 eV of the Fermi level the density of states, per eV and atom and averaged over about 0.1 eV, is highest (1.69) at −0.90 eV. Within 1.5 eV of the Fermi level it is lowest (0.40) at +0.65 eV."]}, "run_times": {"this_property": ["Our DFT code, r²SCAN single point with density of states, 2 runs (12 atoms, 8×8×8 k-mesh, 15×15×15 k-mesh for the density of states): 34 to 35 s each on 16 vCPUs (AMD EPYC).", "Of these, the runs added for the analysis of the shells (methods run: r²SCAN) used 9.1 vCPU-minutes.", "Of these, the runs added for the analysis of the Fermi level (methods run: r²SCAN) used 9.3 vCPU-minutes.", "A calculation may also rest on runs that weren't added for it."]}}